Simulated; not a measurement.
{"material": "A free film of rock salt (Fm-3m) MgO with (100) faces, 9 layers of cations thick, at its crystal's own lattice, bare", "series": ["A free film of rock salt (Fm-3m) MgO with (100) faces, at its crystal's own lattice, bare. What changes is the thickness.", "A free film of a compound in the phase rock salt (Fm-3m) with (100) faces, 9 layers of cations thick, at its crystal's own lattice, bare. What changes is the compound."], "method": "Plane-wave PAW DFT in VASP 6.6.1, with static nuclei and a 600 eV cutoff, on a neutral periodic film of Mg9O9 with 14 Å of vacuum and a dipole correction. It was cut from the crystal's r²SCAN+rVV10 structure (indexed on a cell of 4.187, 4.187 and 4.187 Å at 90.0°, 90.0° and 90.0°), with a face of 2.961 × 2.961 Å at 90.0°. Energies are on a 3×5 k-mesh that is shifted off Γ. Levels are on a 6×6 one with Γ, which can miss a band's edge, and so are HSE06's energies, as differences from r²SCAN+rVV10's. One-shot HSE06 is HSE06's energy and levels on r²SCAN+rVV10's orbitals, without self-consistency. There is no vibrational energy, substrate or electrode. The learned potential PET-MAD, with an electrostatic term of ours, relaxed 86 arrangements of a face on 1 cut between the layers of cations, with the inside held, and then 10 whole films. With its steps, r²SCAN+rVV10 relaxed 1 structure. No larger cell was searched, and no other phase unless the film fell into it. Every atom was free, with no symmetry. The other functionals' values are single points on that structure and on its crystal's. By our own marks, a film keeps its phase if at most a twentieth of its middle layers' bonds break, as few are new, and as vectors they lie within 0.35 Å of the crystal's on average. A bond that moves by over 1.2 Å counts as broken.", "known_errors": ["r²SCAN+rVV10's bare surface energies, as means over Wulff shapes, against 17 measured on oxides, nearly all by calorimetry on powders: 28% off on average (our mark is 25%), and 7 are too large in size; the changes between them are 79% off (mark 50%), and 37 of 49 go the right way. This missed our marks. The measurements disagree too: monoclinic ZrO2 has 3.45 J/m² by its heat of solution (Radha et al., 2009), and 1.93 by that of adsorbing water (Drazin and Castro, 2015).", "r²SCAN+rVV10's shifts of the outer atoms, against 18 from diffraction on TiO2, Al2O3, MgO and ZnO: 64% off on average (our mark is 40%), and 12 are too large in size; 16 of 18 have the right sign. This missed our marks.", "The crystals' ionisation energies in HSE06, one-shot or self-consistent, against 9 from photoemission on oxides and GaN: 7% off on average (our mark is 10%), and 3 are too large in size; the changes between them are 71% off (mark 50%), and 24 of 27 go the right way. This missed our marks.", "A search with twice the effort, from another seed, found a lower form, by over 0.02 J/m², in 0 of 40 bare films that keep their phase. The largest gain was 0.00 J/m², or 0% of their mean surface energy.", "The records give the forms so found, but a film with no such start may have missed as much.", "In PBEsol, Quantum ESPRESSO's energies for each area differ from VASP's by 1.1% on average, in 82 of our bare films.", "On average over the 12 of our bare MgO films that had both, one-shot HSE06 differs from self-consistent HSE06 by 0.3% in the energy for each area, +0.18 eV (+3.1%) in the ionisation energy and +0.05 eV (+1.3%) in the gap."], "thickness_at_the_crystal's_density_nm": 1.88, "r²SCAN+rVV10_phase": "Of the 30 bonds that its middle has as cut, it has broken 0, and it has made 0 new. As vectors they lie 0.00 Å from the crystal's. The coordination there is 6.0. So it keeps its phase.", "energies": {"about": "The film's energy over that of its crystal, for the area of its two faces, so it's their mean.", "surface_energy_J_per_m2": {"r²SCAN+rVV10": 1.284, "r²SCAN": 1.097, "PBEsol": 0.998, "LDA": 1.195, "one-shot HSE06": 0.979, "spread_as_percent_of_the_main_value": 24}, "the_compound's_usual_phase": "rock salt (Fm-3m)", "the_film's_energy_over_that_phase's_crystal_meV_per_cation": {"r²SCAN+rVV10": 156.1, "r²SCAN": 133.3, "PBEsol": 121.4, "LDA": 145.3, "one-shot HSE06": 119.0}}, "r²SCAN+rVV10_stress": {"about": "The film's stress beyond its crystal's, as the mean of its two faces. It's positive where a face would shrink, and x is along the cell's first axis.", "surface_stress_N_per_m": {"xx": 3.51, "yy": 3.51, "xy": 0.0}}, "levels_eV": {"the_top's_vacuum_over_the_bottom's": {"r²SCAN+rVV10": 0.0, "r²SCAN": 0.0, "PBEsol": 0.0, "LDA": 0.0}, "about_the_edges": "Against the vacuum beside each face. The film's own edges are its last filled and first empty levels, wherever in the film they lie. The crystal's edges are those of the bulk, placed by the mean potential at the middle layers' cations, so they leave out surface states and confinement.", "the_film's_own_edges": {"r²SCAN+rVV10": {"top": {"ionisation_energy": 5.48, "electron_affinity": 1.2}, "bottom": {"ionisation_energy": 5.48, "electron_affinity": 1.2}, "gap": 4.27}, "one-shot HSE06": {"top": {"ionisation_energy": 6.26, "electron_affinity": 1.15}, "bottom": {"ionisation_energy": 6.26, "electron_affinity": 1.15}, "gap": 5.11}}, "the_crystal's_edges": {"r²SCAN+rVV10": {"top": {"ionisation_energy": 5.47, "electron_affinity": -0.27}, "bottom": {"ionisation_energy": 5.47, "electron_affinity": -0.27}, "gap": 5.75}, "one-shot HSE06": {"top": {"ionisation_energy": 6.25, "electron_affinity": -0.35}, "bottom": {"ionisation_energy": 6.25, "electron_affinity": -0.35}, "gap": 6.6}}}, "r²SCAN+rVV10_structure": {"about": "Coordinations are Hoppe's effective ones, with their weighted bond lengths. An anion's charge is Bader's, with its hydrogens'. A face's anions are those down to 1.2 Å under its outer layer of cations.", "space_group_within_0.05_A": "P4/mmm", "its_cut_leaves_two_like_faces": true, "the_crystal": {"coordination": 6.0, "bond_A": 2.093, "bader_charge_e": 1.67, "anions": ["1 O on 6 cations at 2.09 Å, -1.67 e"]}, "layers_of_cations_from_the_top": {"coordination": [5.0, 6.0, 6.0, 6.0, 6.0, 6.0, 6.0, 6.0, 5.0], "bond_A": [2.091, 2.097, 2.093, 2.093, 2.093, 2.093, 2.093, 2.097, 2.091], "bader_charge_e": [1.68, 1.67, 1.67, 1.67, 1.67, 1.67, 1.67, 1.67, 1.68]}, "spacings_between_them_A": [2.071, 2.098, 2.092, 2.093, 2.093, 2.092, 2.098, 2.071], "their_changes_from_the_crystal's_percent": [-1.1, 0.2, 0.0, 0.0, 0.0, 0.0, 0.2, -1.1], "each_face's_anions_and_any_foreign_ones_inside": {"top": ["1 O on 5 cations at 2.10 Å, -1.68 e"], "bottom": ["1 O on 5 cations at 2.10 Å, -1.68 e"]}, "cell_A": [[2.961, 0.0, 0.0], [0.0, 2.961, 0.0], [0.0, 0.0, 30.8]], "fractional_positions": {"O": "0.0023 0.0020 0.7727; 0.5022 0.5021 0.7038; 0.0019 0.0023 0.6359; 0.5016 0.5026 0.5680; 0.0013 0.0029 0.5000; 0.5009 0.5033 0.4320; 0.0006 0.0037 0.3641; 0.5004 0.5040 0.2962; 0.0003 0.0042 0.2273", "Mg": "0.5023 0.5020 0.7712; 0.0022 0.0020 0.7040; 0.5019 0.5022 0.6359; 0.0016 0.0025 0.5680; 0.5013 0.5029 0.5000; 0.0009 0.0033 0.4320; 0.5006 0.5036 0.3641; 0.0004 0.0039 0.2960; 0.5003 0.5042 0.2288"}}, "run_times": ["a crystal's r²SCAN+rVV10 relaxation in VASP, with steps from PET-MAD (2 atoms): 89 s on 8 vCPUs (AMD EPYC).", "a search of the faces with the learned potential PET-MAD, 2 runs (18 atoms): 88 to 136 s each on 16 vCPUs (AMD EPYC, Intel Xeon).", "a film's r²SCAN+rVV10 relaxation in VASP, with steps from PET-MAD (18 atoms): 226 s on 16 vCPUs (Intel Xeon).", "a film's single points in VASP, in r²SCAN+rVV10, r²SCAN, PBEsol and the LDA, with Bader's charges by critic2 (18 atoms): 182 s on 16 vCPUs (Intel Xeon).", "a film's one-shot HSE06 single point in VASP, after one in r²SCAN+rVV10 (18 atoms): 245 s on 16 vCPUs (AMD EPYC).", "a crystal's single points in VASP, in r²SCAN+rVV10, r²SCAN, PBEsol and the LDA, with Bader's charges by critic2, 2 runs (2 atoms): 55 to 153 s each on 8 vCPUs (AMD EPYC).", "a crystal's one-shot HSE06 single point in VASP, after one in r²SCAN+rVV10, 2 runs (2 atoms): 62 to 71 s each on 8 vCPUs (AMD EPYC)."]}